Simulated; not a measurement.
{"series": "Exchange of Cl in NbCl5 with a co-reactant, in the gas", "what_changes": "the co-reactant", "about": "These values are gathered from the members' own records, and the series may have further members that aren't given here. A pair of members is compared in the methods that have both. The methods disagree on it if two put it in opposite orders, each by more than any stated margin, and it's otherwise too close to tell if one is within that margin. Signs are counted likewise. A percentage is null where the mean size is within the margin. Agreement between methods doesn't show that they're right.", "quantities": [{"quantity": "the reaction's enthalpy at 298 K, in kJ/mol", "methods_and_checks": ["Single points, in Gaussian bases, on PBE0-D3(BJ) structures, with shared vibrational and spin–orbit terms. CCSD(T) is in a triple-zeta basis, with MP2's correction to quadruple zeta. A member may never have been made. The check that follows covers only the members that are marked as within it. On 30 measured exchange enthalpies (nearly all the mean, per ligand, of replacing all of a centre's halides, methyls or hydrides with HF or water), ωB97M-V is off by a mean of 5 kJ/mol (11%), and passes the marks that were set beforehand."], "members": [{"member": "H2, which leaves H on the centre and gives H–Cl", "ωB97M-V": 86.0, "PBE0-D3(BJ)": 92.7, "r²SCAN-D4": 108.2, "ωB97M(2)": 95.5, "CCSD(T)": 88.8}, {"member": "SiH4, which leaves H on the centre and gives SiH3–Cl", "ωB97M-V": 12.1, "PBE0-D3(BJ)": 20.9, "r²SCAN-D4": 30.8, "ωB97M(2)": 23.5, "CCSD(T)": 16.1}, {"member": "HF, which leaves F on the centre and gives H–Cl", "ωB97M-V": -31.8, "PBE0-D3(BJ)": -19.2, "r²SCAN-D4": -29.7, "ωB97M(2)": -27.1, "CCSD(T)": -21.3}, {"member": "NH3, which leaves NH2 on the centre and gives H–Cl", "ωB97M-V": 13.9, "PBE0-D3(BJ)": 22.3, "r²SCAN-D4": 25.2, "ωB97M(2)": 16.0, "CCSD(T)": 12.2}, {"member": "H2O, which leaves OH on the centre and gives H–Cl", "ωB97M-V": -6.7, "PBE0-D3(BJ)": 3.1, "r²SCAN-D4": -1.2, "ωB97M(2)": -3.2, "CCSD(T)": -2.0}], "agreement": {"margin": 4.0, "all methods": {"on_each_member's_sign": {"agree": 4, "disagree": 0, "too_close_to_tell": 1}, "on_each_pair's_order": {"agree": 9, "disagree": 0, "too_close_to_tell": 1}}, "PBE0-D3(BJ) against ωB97M-V": {"on_each_member's_sign": {"agree": 4, "disagree": 0, "too_close_to_tell": 1}, "on_each_pair's_order": {"agree": 9, "disagree": 0, "too_close_to_tell": 1}, "mean_difference": 9.26, "mean_absolute_difference_as_percent_of_the_mean_size": 30.8, "mean_absolute_difference_in_changes_between_members_as_percent_of_their_mean_size": 5.2}, "r²SCAN-D4 against ωB97M-V": {"on_each_member's_sign": {"agree": 4, "disagree": 0, "too_close_to_tell": 1}, "on_each_pair's_order": {"agree": 9, "disagree": 0, "too_close_to_tell": 1}, "mean_difference": 12.0, "mean_absolute_difference_as_percent_of_the_mean_size": 39.7, "mean_absolute_difference_in_changes_between_members_as_percent_of_their_mean_size": 20.8}, "ωB97M(2) against ωB97M-V": {"on_each_member's_sign": {"agree": 4, "disagree": 0, "too_close_to_tell": 1}, "on_each_pair's_order": {"agree": 9, "disagree": 0, "too_close_to_tell": 1}, "mean_difference": 6.24, "mean_absolute_difference_as_percent_of_the_mean_size": 20.7, "mean_absolute_difference_in_changes_between_members_as_percent_of_their_mean_size": 9.6}, "CCSD(T) against ωB97M-V": {"on_each_member's_sign": {"agree": 4, "disagree": 0, "too_close_to_tell": 1}, "on_each_pair's_order": {"agree": 9, "disagree": 0, "too_close_to_tell": 1}, "mean_difference": 4.06, "mean_absolute_difference_as_percent_of_the_mean_size": 15.7, "mean_absolute_difference_in_changes_between_members_as_percent_of_their_mean_size": 10.3}}}, {"quantity": "the saddle point's enthalpy over the separate reactants at 298 K, in kJ/mol", "methods_and_checks": ["Single points, in Gaussian bases, on PBE0-D3(BJ) structures, with shared vibrational and spin–orbit terms. CCSD(T) is in a triple-zeta basis, with MP2's correction to quadruple zeta. A member may never have been made. The check that follows covers only the members that are marked as within it. A check on 9 measured activation energies (of β-hydride elimination from alkyls of B, Al and Ga, and of the decay of SiH4, Si2H6 and GeH4) missed its marks, as only 5 gave a saddle in PBE0. With ωB97M-V added for such saddles, 9 of the same cases give one, and ωB97M-V is off by a mean of 10 kJ/mol (6.3%), and most on Si2H6, whose saddle lies under its products. Its changes between like molecules are 83% off, and too few are clear for a verdict. Any complex of the two reactants isn't calculated here. Where a Lewis acid meets a base such as NH3 or H2O, the barrier from their complex can be higher by 100 kJ/mol or more."], "members": [{"member": "H2, which leaves H on the centre and gives H–Cl", "ωB97M-V": 108.8, "PBE0-D3(BJ)": 96.7, "r²SCAN-D4": 101.9, "ωB97M(2)": 111.7, "CCSD(T)": 109.9}, {"member": "SiH4, which leaves H on the centre and gives SiH3–Cl", "ωB97M-V": 70.6, "PBE0-D3(BJ)": 63.5, "r²SCAN-D4": 71.8, "ωB97M(2)": 73.9, "CCSD(T)": 72.5}, {"member": "HF, which leaves F on the centre and gives H–Cl", "ωB97M-V": 0.5, "PBE0-D3(BJ)": 2.9, "r²SCAN-D4": -11.1, "ωB97M(2)": 3.2, "CCSD(T)": 8.3}, {"member": "NH3, which leaves NH2 on the centre and gives H–Cl", "ωB97M-V": 29.1, "PBE0-D3(BJ)": 26.5, "r²SCAN-D4": 25.3, "ωB97M(2)": 29.6, "CCSD(T)": 27.7}, {"member": "H2O, which leaves OH on the centre and gives H–Cl", "ωB97M-V": 12.2, "PBE0-D3(BJ)": 11.9, "r²SCAN-D4": 2.5, "ωB97M(2)": 12.4, "CCSD(T)": 14.3}], "agreement": {"margin": 4.0, "all methods": {"on_each_member's_sign": {"agree": 3, "disagree": 1, "too_close_to_tell": 1}, "on_each_pair's_order": {"agree": 10, "disagree": 0}}, "PBE0-D3(BJ) against ωB97M-V": {"on_each_member's_sign": {"agree": 4, "disagree": 0, "too_close_to_tell": 1}, "on_each_pair's_order": {"agree": 10, "disagree": 0}, "mean_difference": -3.94, "mean_absolute_difference_as_percent_of_the_mean_size": 11.1, "mean_absolute_difference_in_changes_between_members_as_percent_of_their_mean_size": 13.0}, "r²SCAN-D4 against ωB97M-V": {"on_each_member's_sign": {"agree": 3, "disagree": 0, "too_close_to_tell": 2}, "on_each_pair's_order": {"agree": 10, "disagree": 0}, "mean_difference": -6.16, "mean_absolute_difference_as_percent_of_the_mean_size": 15.0, "mean_absolute_difference_in_changes_between_members_as_percent_of_their_mean_size": 11.5}, "ωB97M(2) against ωB97M-V": {"on_each_member's_sign": {"agree": 4, "disagree": 0, "too_close_to_tell": 1}, "on_each_pair's_order": {"agree": 10, "disagree": 0}, "mean_difference": 1.92, "mean_absolute_difference_as_percent_of_the_mean_size": 4.3, "mean_absolute_difference_in_changes_between_members_as_percent_of_their_mean_size": 3.1}, "CCSD(T) against ωB97M-V": {"on_each_member's_sign": {"agree": 4, "disagree": 0, "too_close_to_tell": 1}, "on_each_pair's_order": {"agree": 10, "disagree": 0}, "mean_difference": 2.3, "mean_absolute_difference_as_percent_of_the_mean_size": 6.5, "mean_absolute_difference_in_changes_between_members_as_percent_of_their_mean_size": 7.1}}}]}